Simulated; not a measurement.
{"formula": "BaZn2Ga2", "space_group": "I4/mmm", "property": "relaxed structure and formation energy", "method": {"name": "r²SCAN", "program": "dft", "known_error": "On alloys and other crystals with few anions or none in our tests, it missed measured formation enthalpies by 0.05 eV per atom and volumes by 1.5% on average. Its competing phases and elements may have used any of our builds. Put on one zero, their energies agreed within 0.13 meV per atom in nine of ten, but about one magnetic run in fifty ended in another state."}, "notes": ["A learned potential took the relaxation's first steps, and DFT finished it. No distortion of lower symmetry was looked for, except any that an order of spins or orbitals brings, so the crystal may be unstable against one.", "The hull is built from a list of measured and predicted phases of these elements, in the same method. Most of those were relaxed by a learned potential and then loosely by DFT, which in a few left the potential's cell as it was.", "The states at the Fermi level are averaged over about 0.1 eV.", "The formation energy is relative to bcc Ba, hcp Zn and α-Ga.", "Our list of phases has no other structure of this formula, so none was compared."], "structure": {"cell": {"a": 4.5, "c": 10.816}, "sites": [["Ba", "2a", 0, 0, 0], ["Zn", "4d", 0, 0.5, 0.25], ["Ga", "4e", 0, 0, 0.3759]], "relaxed_in": "r²SCAN", "before_relaxation": {"source": "a calculated one from the Open Quantum Materials Database", "space_group": "I4/mmm", "cell": {"a": 4.548, "c": 10.89}, "sites": [["Ba", "2a", 0, 0, 0], ["Zn", "4d", 0, 0.5, 0.25], ["Ga", "4e", 0, 0, 0.3765]]}}, "values": {"formation_energy_eV_per_atom": -0.391, "energy_above_hull_meV_per_atom": 20, "cohesive_energy_eV_per_atom": 2.52, "band_gap_eV": 0.0, "states_at_fermi_level_per_eV_per_atom": 0.39, "unenhanced_sommerfeld_coefficient_mJ_per_K2_per_mol_of_atoms": 0.91, "density_g_per_cm3": 6.18, "volume_Å3_per_atom": 21.9, "magnetic_order": "none", "dimensions_of_bonding": 3, "is_polar": false, "nearest_neighbours_Å": {"Zn–Ga": 2.63, "Ba–Ga": 3.45}, "neighbours": {"Ba": "8 Ga at 3.45 Å and 8 Zn at 3.52 Å", "Zn": "4 Ga at 2.63 Å, 4 Zn at 3.18 Å and 4 Ba at 3.52 Å", "Ga": "4 Zn at 2.63 Å, 1 Ga at 2.69 Å and 4 Ba at 3.45 Å"}, "lowest_mixture_of_other_formulas": [{"formula": "BaZn13", "space_group": "Fm-3c", "share_of_atoms": 0.431, "formation_energy_eV_per_atom": -0.216, "structure_is_from": "the Materials Project"}, {"formula": "BaGa2", "space_group": "P6/mmm", "share_of_atoms": 0.415, "formation_energy_eV_per_atom": -0.577, "structure_is_from": "the Materials Project"}, {"formula": "BaGa4", "space_group": "I4/mmm", "share_of_atoms": 0.154, "formation_energy_eV_per_atom": -0.509, "structure_is_from": "the Materials Project"}], "energy_above_that_mixture_meV_per_atom": 20}, "notes_on_the_results": {"notes": ["The relaxed crystal is itself among the listed phases, one from OQMD.", "No lower state came from starting with parallel spins."]}, "run_times": {"relaxation_and_ground_state": ["The learned potential PET-MAD, first guess at the structure, which DFT may not use (5 atoms): 12 s on 4 vCPUs (AMD EPYC).", "r²SCAN single point, 5 runs (5 atoms): from 8 s (75 k-points, spin-polarised) to 18 s (864 k-points) on 4 vCPUs (Intel Xeon), summing to 60 s.", "r²SCAN relaxation (5 atoms, 400 k-points, 5 steps): 20 s on 4 vCPUs (Intel Xeon).", "r²SCAN relaxation (5 atoms, 864 k-points, 4 steps): 12 s on 16 vCPUs (Intel Xeon).", "r²SCAN single point with band energies (5 atoms, 400 k-points, bands at 184 k-points): 21 s on 4 vCPUs (Intel Xeon).", "Together these used 11 vCPU-minutes."]}}